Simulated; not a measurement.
{"formula": "DyNbO4", "space_group": "C2/c", "property": "band gap", "method": {"name": "HSE06, without phonons or spin–orbit coupling", "program": "our DFT code"}, "notes": ["Real 4f levels can lie within the gap, and absorb light below it.", "Coordinates of k are in the reciprocal axes of the conventional cell.", "The remaining notes are on the crystal's structure and ground state.", "Dy is calculated as trivalent, with its 4f electrons held in the core, so their moment and levels are left out. Its PAW file is pslibrary's, regenerated with an added f projector that was set by agreement with VASP."], "structure": {"cell": {"a": 7.08, "b": 10.964, "c": 5.09, "beta": 131.88}, "sites": [["Dy", "4e", 0, 0.1283, 0.25], ["Nb", "4e", 0, 0.6084, 0.25], ["O", "8f", 0.1606, 0.2893, 0.6616], ["O", "8f", 0.2475, 0.4676, 0.2017]], "relaxed_in": "r²SCAN", "starting_structure": "a calculated one from the Materials Project"}, "values": {"band_gap_eV": 5.24, "gap_type": "indirect", "valence_top_at": "Γ", "conduction_bottom_at": "zone-boundary point k = (0, 1, 0)", "least_direct_gap_eV": 5.38, "least_direct_gap_at": "zone-boundary point k = (0, 1, 0)"}, "measured": ["The measured optical gap is 4.93 eV, from a fit with excitons, not a Tauc plot, at room temperature, by diffuse reflectance, on a powder, taken here to be of the form with space group C2/c (Garg et al., arXiv:2401.13477, 2024). The calculation holds the 4f electrons of Dy in the core, and so leaves out their levels, which may set a measured gap.", "A measured optical gap includes the effect of vibrations, which usually narrow it, by as much as 1 eV in the widest gaps. The exciton's binding lowers it too, and only some calculations include that. It can lie above a calculated one where the gap is indirect or forbidden, or where it is read from a Tauc plot, which depends on the kind of transition that is assumed.", "Measured: band gap 4.93 eV (monoclinic fergusonite, powder, UV-vis diffuse reflectance).", "Measured: band gap 4.9 eV (monoclinic fergusonite, powder, 300 K, diffuse reflectance)."], "ground_state": {"method": "r²SCAN", "program": "our DFT code", "energy_above_hull_meV_per_atom": 0, "band_gap_eV": 4.15, "magnetic_order_without_4f_moments": "none"}, "notes_on_the_results": {"on_the_method": {"known_error": "In our tests on 35 oxides of early transition metals to which it gave over 4 eV, HSE06's gap was always wider than the measured one, mostly an edge of absorption, by 1.0 eV on average."}}, "run_times": {"this_property": ["Our DFT code, HSE06 single point with band energies (12 atoms, 45 k-points, bands at 11 k-points): 2.0 min on 16 vCPUs (AMD EPYC)."]}}